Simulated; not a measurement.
{"formula": "CoSnF4", "space_group": "P-1", "property": "Bader charges", "method": {"name": "r²SCAN+U (U = 2.3 eV on Co), with Bader's analysis of the density", "program": "our DFT code", "known_error": "In our tests on over 100 crystals, our DFT code's and VASP's mean charges of an element differed by 0.01 e in the median, and by about 0.3 e at most, in perchlorates, where our DFT code's match a calculation with all the electrons."}, "notes": ["A Bader charge is not an oxidation state: in a salt it's usually smaller, and in an alloy it also counts how the atoms share the space.", "Our own script averages the atoms' charges, and gives any maximum of the density on a bond between two like atoms of a non-metal or metalloid to those atoms.", "The values leave out spin–orbit coupling.", "The remaining notes are on the crystal's structure and ground state.", "In our tests on five chlorides and bromides, the gap in r²SCAN with a U was up to 1.5 eV too narrow. We have tested no fluoride, whose gap may be several eV too narrow.", "r²SCAN+U can choose the wrong magnetic order, or give one to a crystal that really has none."], "values": {"mean_charges_e": {"Co": 1.56, "Sn": 1.62, "F": -0.79}, "mean_basin_volumes_Å3": {"Co": 9.3, "Sn": 20.3, "F": 13.3}}, "structure": {"cell": {"a": 5.039, "b": 5.478, "c": 6.694, "alpha": 72.63, "beta": 70.98, "gamma": 90.05}, "sites": [["Co", "1a", 0, 0, 0], ["Co", "1e", 0.5, 0.5, 0], ["Sn", "2i", 0.2304, 0.7338, 0.5675], ["F", "2i", 0.0199, 0.976, 0.3088], ["F", "2i", 0.1814, 0.4549, 0.3034], ["F", "2i", 0.2385, 0.3499, 0.8739], ["F", "2i", 0.3431, 0.8256, 0.8752]], "relaxed_in": "r²SCAN+U (U = 2.3 eV on Co)", "starting_structure": "a calculated one from the Alexandria database"}, "ground_state": {"method": "r²SCAN+U", "program": "our DFT code", "energy_above_hull_meV_per_atom": 24, "magnetic_order": "antiferromagnetic"}, "run_times": {"this_property": ["Our DFT code, r²SCAN+U single point with Bader charges (24 atoms, 140 k-points, spin-polarised): 59 s on 16 vCPUs (AMD EPYC)."]}}